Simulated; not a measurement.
{"formula": "Rb2Sn2SeS2", "space_group": "C2/m", "property": "band gap", "method": {"name": "HSE06, without phonons or spin–orbit coupling, but for the values that name the coupling", "program": "dft", "known_error": "In our tests on 27 semiconductors to which it gave under 1 eV, HSE06 missed the measured gap by 0.2 eV on average."}, "notes": ["HSE06's band edges were sought on its k-mesh, at points where the ground state's bands lie at or near their edges, and where its own levels pointed to a narrower gap. So a place that symmetry doesn't fix is usually taken from those bands, and is only rough.", "The change that spin–orbit coupling makes to the gap is from HSE06 made self-consistent with it.", "Coordinates of k are in the reciprocal axes of the conventional cell."], "structure": {"cell": {"a": 13.195, "b": 3.974, "c": 9.621, "beta": 121.62}, "sites": [["Rb", "4i", 0.4413, 0, 0.6679], ["Sn", "4i", 0.2351, 0, 0.127], ["Se", "2a", 0, 0, 0], ["S", "4i", 0.189, 0, 0.6648]], "relaxed_in": "r²SCAN+rVV10", "starting_structure": "a calculated one from the Alexandria database"}, "values": {"band_gap_eV": 0.87, "gap_type": "indirect", "valence_top_at": "near k = (0, 0.08, 0)", "conduction_bottom_at": "zone-boundary point k = (0.5, 0.5, −0.5)", "least_direct_gap_eV": 1.01, "least_direct_gap_at": "Γ", "band_gap_with_spin_orbit_eV": 0.86, "least_direct_gap_with_spin_orbit_eV": 0.98}, "ground_state": {"method": "r²SCAN+rVV10", "program": "dft", "energy_above_hull_meV_per_atom": 52, "band_gap_eV": 0.64, "band_gap_with_spin_orbit_eV": 0.62, "magnetic_order": "none"}, "run_times": {"this_property": ["HSE06 single point with band energies, 2 runs (7 atoms): 9 s (24 k-points, bands at 2 k-points) and 25 s (81 k-points, bands at 6 k-points) on 16 vCPUs (Intel Xeon).", "HSE06+SOC single point with band energies (7 atoms, 24 k-points, bands at 2 k-points): 66 s on 16 vCPUs (Intel Xeon).", "Together these used 27 vCPU-minutes."]}}